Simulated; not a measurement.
{"formula": "Nb3GaCN", "space_group": "P-3m1", "property": "relaxed structure and formation energy", "method": {"name": "r²SCAN", "program": "dft", "known_error": "On alloys and other crystals with few anions or none in our tests, it missed measured formation enthalpies by 0.05 eV per atom and volumes by 1.5% on average. Its competing phases and elements may have used any of our builds. Put on one zero, their energies agreed within 0.13 meV per atom in nine of ten, but about one magnetic run in fifty ended in another state."}, "notes": ["A learned potential took the relaxation's first steps, and DFT finished it. No distortion of lower symmetry was looked for, except any that an order of spins or orbitals brings, so the crystal may be unstable against one.", "The hull is built from a list of measured and predicted phases of these elements, in the same method. Most of those were relaxed by a learned potential and then loosely by DFT, which in a few left the potential's cell as it was.", "In our tests the cohesive energies of 22 transition metals missed by 0.4 eV per atom on average, and a compound carries its elements' errors in proportion.", "The states at the Fermi level are averaged over about 0.1 eV.", "A label such as Nb1 counts that element's sites, in the structure's order.", "The formation energy is relative to bcc Nb, α-Ga, graphite and N₂ molecules.", "Our list of phases has no other structure of this formula, so none was compared."], "structure": {"cell": {"a": 3.112, "c": 18.849}, "sites": [["Nb", "1a", 0, 0, 0], ["Nb", "1b", 0, 0, 0.5], ["Nb", "2d", "1/3", "2/3", 0.1319], ["Nb", "2d", "1/3", "2/3", 0.3638], ["Ga", "2c", 0, 0, 0.2477], ["C", "2d", "1/3", "2/3", 0.57], ["N", "2d", "1/3", "2/3", 0.9335]], "relaxed_in": "r²SCAN", "before_relaxation": {"source": "a calculated one from the Open Quantum Materials Database", "space_group": "P-3m1", "cell": {"a": 3.131, "c": 18.901}, "sites": [["Nb", "1a", 0, 0, 0], ["Nb", "1b", 0, 0, 0.5], ["Nb", "2d", "1/3", "2/3", 0.1326], ["Nb", "2d", "1/3", "2/3", 0.3645], ["Ga", "2c", 0, 0, 0.2487], ["C", "2d", "1/3", "2/3", 0.5702], ["N", "2d", "1/3", "2/3", 0.9322]]}}, "values": {"formation_energy_eV_per_atom": -0.757, "energy_above_hull_meV_per_atom": 92, "cohesive_energy_eV_per_atom": 6.51, "band_gap_eV": 0.0, "states_at_fermi_level_per_eV_per_atom": 0.38, "unenhanced_sommerfeld_coefficient_mJ_per_K2_per_mol_of_atoms": 0.9, "density_g_per_cm3": 7.87, "volume_Å3_per_atom": 13.17, "magnetic_order": "none", "dimensions_of_bonding": 3, "is_polar": false, "nearest_neighbours_Å": {"Nb–N": 2.18, "Nb–C": 2.19, "Nb–Ga": 2.83}, "neighbours": {"Nb1": "6 N at 2.19 Å and 12 Nb (6 at 3.07 and 6 at 3.11 Å) [NbN₆ octahedron]", "Nb2": "6 C at 2.23 Å and 12 Nb (6 at 3.11 and 6 at 3.13 Å) [NbC₆ octahedron]", "Nb3": "3 N at 2.18 Å, 3 Ga at 2.83 Å and 9 Nb (3 at 3.07 and 6 at 3.11 Å)", "Nb4": "3 C at 2.19 Å, 3 Ga at 2.83 Å and 9 Nb (6 at 3.11 and 3 at 3.13 Å)", "Ga": "6 Nb at 2.83 Å and 6 Ga at 3.11 Å [anticuboctahedron]", "C": "6 Nb (3 at 2.19 and 3 at 2.23 Å) [CNb₆ octahedron]", "N": "6 Nb (3 at 2.18 and 3 at 2.19 Å) [NNb₆ octahedron]"}, "lowest_mixture_of_other_formulas": [{"formula": "Nb2GaC", "space_group": "P6_3/mmc", "share_of_atoms": 0.667, "formation_energy_eV_per_atom": -0.604, "structure_is_from": "the Materials Project"}, {"formula": "NbN", "space_group": "P-62m", "share_of_atoms": 0.333, "formation_energy_eV_per_atom": -1.338, "structure_is_by_analogy": true}], "energy_above_that_mixture_meV_per_atom": 92}, "notes_on_the_results": {"notes": ["Through its 0 to 6 C and 0 to 6 N, each Nb shares edges with 3 to 12 Nb, and corners with 6 to 9 Nb (Nb–N/C–Nb 91 to 180°). That count leaves out Ga.", "No lower state came from starting with parallel or opposed spins."]}, "run_times": {"relaxation_and_ground_state": ["The learned potential PET-MAD, first guess at the structure, which DFT may not use (12 atoms): 9 s on 4 vCPUs (AMD EPYC).", "r²SCAN single point, 9 runs (12 atoms): from 10 s (242 k-points, light settings) to 26 s (242 k-points, spin-polarised, light settings) on 4 vCPUs (Intel Xeon), summing to 3.0 min.", "r²SCAN single point, 3 runs (24 atoms, spin-polarised, light settings): from 12 s (121 k-points) to 17 s (144 k-points) on 16 vCPUs (AMD EPYC), summing to 45 s.", "r²SCAN relaxation, 2 runs (12 atoms): 6 s (288 k-points, 5 steps) and 12 s (729 k-points, 4 steps) on 16 vCPUs (AMD EPYC).", "r²SCAN single point with band energies (12 atoms, 441 k-points, bands at 192 k-points): 10 s on 16 vCPUs (AMD EPYC).", "Together these used 32 vCPU-minutes."]}}